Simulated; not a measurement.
{"formula": "Sr3Cu2Sc2O5S2", "space_group": "I4/mmm", "property": "relaxed structure and ground state", "method": {"name": "PBEsol", "program": "dft", "in_general": "The crystal is relaxed with density functional theory in a plane-wave PAW code, using PBEsol, a GGA functional, with spin. DFT starts from a learned potential's guess (PET-MAD or PET-OMat) where that lies near the starting structure, and from the starting structure too where the guess goes far. A few collinear magnetic orders are tried wherever a moment survives, and the relaxation keeps the starting symmetry unless such an order lowers it. All this is at 0 K, for perfectly ordered crystals, without zero-point energy, spin–orbit coupling, a Hubbard U or long-range dispersion forces."}, "structure": {"cell": {"a": 4.041, "c": 25.603}, "sites": [["Sr", "2a", 0, 0, 0], ["Sr", "4e", 0, 0, 0.1455], ["Cu", "4d", 0, 0.5, 0.25], ["Sc", "4e", 0, 0, 0.4229], ["O", "2b", 0, 0, 0.5], ["O", "8g", 0, 0.5, 0.0873], ["S", "4e", 0, 0, 0.3006]], "relaxed_in": "PBEsol", "starting_structure": "a measured one from the Crystallography Open Database", "before_relaxation": {"space_group": "I4/mmm", "cell": {"a": 4.076, "c": 25.985}, "sites": [["Sr", "2a", 0, 0, 0], ["Sr", "4e", 0, 0, 0.1431], ["Cu", "4d", 0, 0.5, 0.25], ["Sc", "4e", 0, 0, 0.427], ["O", "2b", 0, 0, 0.5], ["O", "8g", 0, 0.5, 0.087], ["S", "4e", 0, 0, 0.305]]}}, "values": {"volume_Å3_per_atom": 14.93, "density_g_per_cm3": 4.96, "formation_energy_eV_per_atom": -2.485, "band_gap_eV": 1.84, "least_direct_gap_eV": 1.84, "magnetic_order": "none"}, "measured": ["Measured at an unlisted temperature: a = 4.076 Å and c = 25.985 Å (Otzschi et al., Journal of Low Temperature Physics 117, 729, 1999; COD 1521707). The relaxed volume is 3.1% smaller. In the measured cell, the relaxed fractional coordinates put every atom within 0.12 Å of its measured place."], "notes_on_the_results": {"notes": ["Relaxed Sr₃Cu₂Sc₂O₅S₂: space group I4/mmm, 14 atoms in the primitive cell, 14.93 Å³ per atom, 4.96 g/cm³", "Neighbours: Sr1 has 12 O (4 at 2.86 and 8 at 3.01 Å) [SrO₁₂ cuboctahedron]. Sr2 has 4 O at 2.51 Å and 4 S at 3.17 Å. Cu has 4 S at 2.40 Å and 4 Cu at 2.86 Å [CuS₄ tetrahedron, angles 107 to 115°]. Sc has 5 O (1 at 1.97 and 4 at 2.04 Å) and 1 S at 3.13 Å. O1 has 2 Sc at 1.97 Å (180° apart) and 4 Sr at 2.86 Å. O2 has 2 Sc at 2.04 Å (165° apart) and 4 Sr (2 at 2.51 and 2 at 3.01 Å). S has 4 Cu at 2.40 Å, 1 Sc at 3.13 Å and 4 Sr at 3.17 Å. The shortest Sr–Sc distance is 3.35 Å, Sr–Cu 3.35 Å, Sr–Sr 3.72 Å and Sc–Sc 3.95 Å.", "Formation energy: −2.485 eV per atom, from fcc Sr (space group Fm-3m), fcc Cu (space group Fm-3m), hcp Sc (space group P6_3/mmc), O₂ molecules and orthorhombic S₈ (space group Fddd).", "Magnetism: no moments survive from a start with parallel spins.", "Band gap (PBEsol): 1.84 eV, direct, at Γ."]}, "run_times": {"this_calculation": ["PBEsol single point, 2 runs (14 atoms): 9 s (49 k-points, spin-polarised) and 12 s (243 k-points) on 4 vCPUs (Intel Xeon).", "PBEsol relaxation (14 atoms, 49 k-points, 7 steps): 10 s on 4 vCPUs (Intel Xeon).", "PBEsol single point with band energies, 2 runs (14 atoms, 49 k-points): 6 s (bands at 3 k-points) and 12 s (bands at 44 k-points) on 4 vCPUs (Intel Xeon).", "Together these used 3.3 vCPU-minutes."]}}